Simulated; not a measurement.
{"formula": "In2TeS4", "space_group": "I4/m", "property": "band gap under pressure", "method": {"name": "r²SCAN+rVV10, from cells of slightly less and more volume with the shape and atoms relaxed, at 0 K", "program": "dft", "known_error": "In our tests of r²SCAN on nine mostly stiff crystals without moments, the gap's dE/d ln V was on average 1.0 eV from the measured one and its dE/dP 7 meV per GPa, though a soft crystal's error per GPa can be many times that."}, "notes": ["The slopes leave out spin–orbit coupling, which can change them.", "The remaining notes are on the crystal's structure and ground state.", "The gap in r²SCAN+rVV10 is typically 20 to 30% too narrow, by our tests."], "caution": "Some of these results are doubtful; see the notes after them.", "structure": {"cell": {"a": 7.276, "c": 6.757}, "sites": [["In", "4d", 0, 0.5, 0.25], ["Te", "2a", 0, 0, 0], ["S", "8h", 0.1811, 0.3242, 0]], "relaxed_in": "r²SCAN+rVV10", "starting_structure": "a calculated one from the Alexandria database"}, "values": {"gap_slope_with_pressure_meV_per_GPa": 18.4, "gap_slope_with_log_volume_eV": -0.47, "least_direct_gap_slope_with_log_volume_eV": -2.29, "hydrostatic_bulk_modulus_GPa": 25.4}, "ground_state": {"method": "r²SCAN+rVV10", "program": "dft", "energy_above_hull_meV_per_atom": 48, "band_gap_eV": 1.85, "band_gap_with_spin_orbit_eV": 1.87, "magnetic_order": "none"}, "notes_on_the_results": {"notes": ["With 2% less and more volume (steps of 0.02 in ln V), and the shape and atoms relaxed, the pressure changes by +0.55 and −0.47 GPa, which is a bulk modulus of 25.4 GPa. Each 1% of volume changes a by 0.42% and c by 0.16%.", "The r²SCAN+rVV10 gap changes by +10 meV when squeezed and by −9 meV when stretched, so dE/d ln V is −0.47 eV and dE/dP is 18.4 meV per GPa.", "The least direct gap changes by +48 meV when squeezed and by −44 meV when stretched, so its dE/d ln V is −2.29 eV and its dE/dP is 90.1 meV per GPa.", "A slope of under 1 eV in the volume is within the method's error, so even its sign is unsure."]}, "run_times": {"this_property": ["r²SCAN+rVV10 relaxation in a fixed cell, 5 runs (7 atoms, 6×6×6 k-mesh): from 4 s to 10 s (both of those: 3 steps) on 16 vCPUs (AMD EPYC), summing to 33 s.", "r²SCAN+rVV10 single point with band energies, 3 runs (7 atoms, bands at 30 k-points): from 6 s (4×4×4 k-mesh) to 7 s (45 k-points) on 4 vCPUs (AMD EPYC), summing to 20 s.", "Together these used 10 vCPU-minutes."]}}